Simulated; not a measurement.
{"formula": "KZn4SbO7", "space_group": "P6_3mc", "property": "phonon spectrum", "method": {"name": "harmonic phonons by finite displacements in r²SCAN", "program": "The DFT code for the forces and phonopy 4.13 for the interpolation, with our own scripts for the force constants and sums", "known_error": "In our tests of r²SCAN on insulators without moments, the highest optical frequency at Γ, without any longitudinal shift, was typically 1.3% from the measured one (91 crystals) and the entropy at 298 K 1.2% (62), with nine in ten within about 6 and 4%, but one soft polar mode was 30% too low."}, "notes": ["The force constants are from frozen waves at 4 distinct wavevectors, on a superlattice that is at least 12 Å across.", "The LO–TO splitting is from Born charges and ε∞ found by perturbation theory with r²SCAN.", "The sums over the modes are given whether or not the crystal survives to each temperature, and leave out anharmonicity and thermal expansion.", "An instability between the calculated wavevectors could be missed, as could a weak one to a uniform strain.", "The Debye temperature is that of a Debye spectrum with the same mean frequency, and can lie far from the usual one, which rests on the sound waves.", "The dispersion's lines are in the reciprocal axes of the conventional cell, and run from Γ up to the wave that doubles the primitive cell. A point with * is interpolated, which is least sure for the lowest branches, and can make a real mode imaginary. At ζ = 0 the longitudinal modes have their shift for that direction.", "The values leave out spin–orbit coupling.", "The remaining notes are on the crystal's structure and ground state.", "The gap of an oxide of Zn, Cd, In or tetravalent Sn in r²SCAN is often half the real one."], "structure": {"cell": {"a": 6.134, "c": 9.957}, "sites": [["K", "2b", "1/3", "2/3", 0], ["Zn", "2a", 0, 0, 0.0693], ["Zn", "6c", 0.1733, 0.8267, 0.3153], ["Sb", "2b", "1/3", "2/3", 0.6271], ["O", "2a", 0, 0, 0.2643], ["O", "6c", 0.1783, 0.8217, 0.5111], ["O", "6c", 0.4883, 0.5117, 0.7419]], "relaxed_in": "r²SCAN", "starting_structure": "a measured one from the Crystallography Open Database"}, "values": {"has_imaginary_modes": false, "highest_frequency_cm-1": 700, "optical_frequencies_at_gamma_cm-1": [61, 61, 76, 76, 78, 92, 104, 104, 104, 104, 115, 115, 115, 115, 122, 123, 123, 133, 133, 150, 150, 158, 164, 165, 169, 169, 186, 186, 194, 205, 216, 216, 240, 240, 248, 250, 250, 276, 296, 301, 306, 306, 315, 315, 327, 460, 462, 462, 467, 467, 483, 485, 487, 487, 492, 492, 499, 530, 530, 541, 561, 561, 580, 581, 581, 593, 593, 618, 618, 623, 634, 634, 675, 691, 700], "frequencies_at_zone_boundary_cm-1": {"A": [43, 43, 43, 43, 86, 86, 93, 93, 93, 93, 108, 108, 109, 109, 109, 109, 120, 120, 130, 130, 130, 130, 147, 147, 154, 154, 154, 154, 161, 161, 206, 206, 206, 206, 244, 244, 244, 244, 254, 254, 288, 288, 310, 310, 310, 310, 321, 321, 466, 466, 466, 466, 484, 484, 490, 490, 490, 490, 506, 506, 545, 545, 545, 545, 578, 578, 585, 585, 585, 585, 628, 628, 628, 628, 676, 676, 698, 698], "M": [69, 85, 87, 90, 90, 99, 102, 103, 105, 109, 111, 111, 112, 114, 116, 118, 128, 131, 141, 148, 148, 153, 165, 166, 170, 171, 172, 175, 182, 186, 199, 199, 205, 207, 217, 221, 221, 236, 238, 240, 265, 275, 296, 305, 310, 310, 341, 354, 453, 461, 462, 464, 485, 486, 493, 500, 508, 510, 512, 523, 535, 547, 564, 574, 579, 586, 591, 593, 598, 603, 619, 620, 630, 638, 663, 673, 689, 691], "L": [77, 77, 83, 83, 90, 90, 97, 97, 105, 105, 111, 111, 115, 115, 115, 115, 144, 144, 147, 147, 154, 154, 158, 158, 170, 170, 179, 179, 185, 185, 201, 201, 204, 204, 214, 214, 229, 229, 231, 231, 272, 272, 304, 304, 310, 310, 346, 346, 457, 457, 463, 463, 485, 485, 503, 503, 503, 503, 516, 516, 542, 542, 569, 569, 583, 583, 597, 597, 598, 598, 620, 620, 631, 631, 669, 669, 689, 689]}, "dispersion_cm-1": {"(ζ, 0, 0)": {"ζ = 0": [0, 0, 0, 61, 61, 76, 76, 78, 92, 104, 104, 104, 108, 115, 115, 115, 121, 122, 123, 123, 133, 135, 150, 151, 158, 164, 165, 169, 169, 186, 188, 194, 205, 216, 216, 240, 240, 248, 250, 269, 276, 296, 301, 306, 315, 315, 327, 330, 460, 463, 463, 467, 468, 483, 485, 487, 492, 492, 499, 530, 530, 541, 549, 561, 565, 580, 581, 581, 593, 611, 618, 623, 634, 634, 674, 675, 691, 700], "ζ = 1/4*": [45, 47, 73, 85, 91, 95, 97, 100, 101, 104, 106, 108, 111, 113, 116, 117, 120, 128, 132, 134, 137, 141, 145, 153, 159, 166, 173, 174, 178, 182, 187, 191, 203, 211, 221, 233, 238, 242, 245, 257, 271, 286, 299, 303, 307, 313, 336, 345, 455, 462, 462, 465, 484, 485, 488, 491, 494, 501, 507, 532, 533, 550, 554, 562, 563, 579, 585, 593, 600, 607, 615, 624, 631, 640, 668, 674, 690, 695], "ζ = 1/2": [69, 85, 87, 90, 90, 99, 102, 103, 105, 109, 111, 111, 112, 114, 116, 118, 128, 131, 141, 148, 148, 153, 165, 166, 170, 171, 172, 175, 182, 186, 199, 199, 205, 207, 217, 221, 221, 236, 238, 240, 265, 275, 296, 305, 310, 310, 341, 354, 453, 461, 462, 464, 485, 486, 493, 500, 508, 510, 512, 523, 535, 547, 564, 574, 579, 586, 591, 593, 598, 603, 619, 620, 630, 638, 663, 673, 689, 691]}, "(ζ, ζ, 0)": {"ζ = 0": [0, 0, 0, 61, 61, 76, 76, 78, 92, 104, 104, 104, 108, 115, 115, 115, 121, 122, 123, 123, 133, 135, 150, 151, 158, 164, 165, 169, 169, 186, 188, 194, 205, 216, 216, 240, 240, 248, 250, 269, 276, 296, 301, 306, 315, 315, 327, 330, 460, 463, 463, 467, 468, 483, 485, 487, 492, 492, 499, 530, 530, 541, 549, 561, 565, 580, 581, 581, 593, 611, 618, 623, 634, 634, 674, 675, 691, 700], "ζ = 1/3*": [93, 93, 96, 97, 97, 101, 106, 106, 109, 110, 110, 110, 114, 114, 119, 126, 126, 129, 142, 142, 142, 159, 159, 165, 173, 174, 174, 176, 182, 182, 195, 195, 211, 211, 215, 219, 222, 222, 243, 243, 262, 275, 301, 302, 302, 306, 352, 352, 451, 460, 465, 465, 488, 488, 492, 505, 505, 513, 513, 518, 551, 551, 556, 579, 582, 582, 587, 590, 599, 599, 618, 618, 635, 645, 665, 665, 689, 689], "ζ = 1/2": [69, 85, 87, 90, 90, 99, 102, 103, 105, 109, 111, 111, 112, 114, 116, 118, 128, 131, 141, 148, 148, 153, 165, 166, 170, 171, 172, 175, 182, 186, 199, 199, 205, 207, 217, 221, 221, 236, 238, 240, 265, 275, 296, 305, 310, 310, 341, 354, 453, 461, 462, 464, 485, 486, 493, 500, 508, 510, 512, 523, 535, 547, 564, 574, 579, 586, 591, 593, 598, 603, 619, 620, 630, 638, 663, 673, 689, 691]}, "(0, 0, ζ)": {"ζ = 0": [0, 0, 0, 61, 61, 76, 76, 78, 92, 104, 104, 104, 104, 115, 115, 115, 122, 123, 123, 125, 133, 133, 150, 150, 158, 165, 166, 169, 169, 186, 186, 194, 205, 216, 216, 240, 240, 250, 250, 269, 279, 296, 306, 306, 315, 315, 315, 327, 463, 463, 467, 467, 483, 485, 487, 487, 492, 492, 499, 513, 530, 530, 561, 561, 576, 580, 581, 581, 593, 593, 618, 618, 634, 634, 675, 676, 697, 700], "ζ = 1/4*": [24, 24, 56, 57, 57, 80, 81, 81, 91, 103, 103, 106, 106, 113, 113, 116, 123, 125, 125, 128, 132, 132, 149, 149, 159, 159, 160, 164, 164, 164, 194, 194, 214, 214, 232, 241, 241, 248, 248, 267, 281, 294, 307, 307, 313, 313, 317, 325, 464, 464, 467, 467, 484, 485, 488, 488, 491, 491, 501, 511, 534, 534, 556, 556, 576, 579, 582, 582, 590, 590, 622, 622, 633, 633, 675, 676, 697, 699], "ζ = 1/2": [43, 43, 43, 43, 86, 86, 93, 93, 93, 93, 108, 108, 109, 109, 109, 109, 120, 120, 130, 130, 130, 130, 147, 147, 154, 154, 154, 154, 161, 161, 206, 206, 206, 206, 244, 244, 244, 244, 254, 254, 288, 288, 310, 310, 310, 310, 321, 321, 466, 466, 466, 466, 484, 484, 490, 490, 490, 490, 506, 506, 545, 545, 545, 545, 578, 578, 585, 585, 585, 585, 628, 628, 628, 628, 676, 676, 698, 698]}}, "density_of_states": {"bin_width_cm-1": 40, "percent_of_modes": [0, 3, 17, 11, 10, 8, 4, 6, 3, 0, 0, 5, 9, 4, 8, 6, 3, 3]}, "mean_frequency_cm-1": 323, "mean_frequency_by_element_cm-1": {"K": 114, "Zn": 194, "Sb": 233, "O": 440}, "debye_temperature_of_the_mean_frequency_K": 620, "widest_gap_cm-1": 97, "branch_groups": [{"branches": 48, "range_cm-1": [0, 354], "kinetic_energy_percent": {"Zn": 46, "O": 30, "K": 12, "Sb": 12}}, {"branches": 26, "range_cm-1": [451, 645], "kinetic_energy_percent": {"O": 92}}, {"branches": 2, "range_cm-1": [663, 676], "kinetic_energy_percent": {"O": 93}}, {"branches": 2, "range_cm-1": [689, 700], "kinetic_energy_percent": {"O": 96}}], "zero_point_energy_meV_per_atom": 60.2, "vibrational_free_energy_meV_per_atom": {"50 K": 60, "100 K": 58, "200 K": 46, "298 K": 27, "600 K": -70, "1000 K": -254}, "vibrational_entropy_J_per_K_mol_atoms": {"50 K": 1.7, "100 K": 6.4, "200 K": 15.4, "298 K": 22.6, "600 K": 37.8, "1000 K": 50.0}, "isochoric_heat_capacity_J_per_K_mol_atoms": {"50 K": 4.1, "100 K": 9.7, "200 K": 16.2, "298 K": 19.7, "600 K": 23.3, "1000 K": 24.3}, "isochoric_specific_heat_at_298_K_J_per_g_K": 0.48, "mean_on_site_force_constant_N_per_m": {"K": 32, "Zn": 196, "Sb": 521, "O": 215}, "rms_displacement_along_one_axis_at_298_K_Å": {"K": 0.128, "Zn": 0.083, "Sb": 0.06, "O": 0.094}, "rms_displacement_along_one_axis_at_0_K_Å": {"K": 0.063, "Zn": 0.042, "Sb": 0.029, "O": 0.058}, "rms_displacement_by_axis_at_298_K_Å": {"K": {"c": 0.125, "perpendicular to c": 0.13}, "Zn": {"c": 0.084, "perpendicular to c": 0.082}, "Sb": {"c": 0.06, "perpendicular to c": 0.061}, "O": {"c": 0.096, "perpendicular to c": 0.093}}}, "ground_state": {"method": "r²SCAN", "program": "dft", "energy_above_hull_meV_per_atom": 0, "magnetic_order": "none"}, "notes_on_the_results": {"notes": ["The optical frequencies at Γ are without the shift of the longitudinal modes, which takes none above the highest.", "The zone's boundary is listed only where a wave doubles the cell. The softest mode there has 49% of its kinetic energy on Zn, 23% on Sb and 22% on O, and moves the atoms mostly perpendicular to c. O moves furthest."]}, "run_times": {"this_property": ["r²SCAN single point (26 atoms, 144 k-points): 35 s on 4 vCPUs (AMD EPYC).", "r²SCAN single point, 76 runs: from 24 s (26 atoms, 144 k-points) to 66 s (52 atoms, 72 k-points) on 16 vCPUs (AMD EPYC), summing to 62 min.", "r²SCAN DFPT permittivity and Born charges with their ground state (26 atoms, 75 k-points, further k-points of its own for the field's response): 7 s on one H100 GPU.", "phonopy, phonon spectrum and thermal properties from given force constants (26 atoms): 6 s on 4 vCPUs (AMD EPYC).", "phonopy, phonon density of states from given force constants (26 atoms): 3 s on 4 vCPUs (AMD EPYC).", "phonopy, phonon dispersion from given force constants (26 atoms): 2 s on 4 vCPUs (AMD EPYC).", "Together these used 16 vCPU-hours and 7 s of an H100."]}}